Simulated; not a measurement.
{"formula": "BaAg2GeTeSe3", "space_group": "P1", "property": "Pockels effect", "method": {"name": "r²SCAN perturbation theory for χ⁽²⁾, the Raman tensors and the Born charges, and r²SCAN+rVV10 finite displacements for the vibrations at Γ, in a clamped cell at 0 K and at low optical frequency", "program": "The DFT code, with our own scripts for combining those by Veithen, Gonze and Ghosez's formula", "known_error": "The error of these figures isn't known, since our tests against measurement counted no such run."}, "notes": ["The values leave out spin–orbit coupling.", "The remaining notes are on the crystal's structure and ground state.", "r²SCAN+rVV10 puts Cu's and Ag's filled d levels too high, so such a compound's gap is typically 0.6 to 1.1 eV too narrow, and can close."], "caution": "Some of these results are doubtful; see the notes after them.", "values": {"largest_r_pm_per_V": null, "largest_n3r_pm_per_V": null, "largest_n3r_over_the_permittivity_along_the_field_pm_per_V": null}, "structure": {"cell": {"a": 6.522, "b": 6.582, "c": 6.675, "alpha": 112.35, "beta": 114.11, "gamma": 100.65}, "sites": [["Ag", "1a", 0, 0, 0], ["Ag", "1a", 0.379, 0.3477, 0.0063], ["Ba", "1a", 0.2007, 0.6664, 0.531], ["Ge", "1a", 0.6655, 0.1412, 0.4871], ["Te", "1a", 0.0247, 0.5168, 0.9044], ["Se", "1a", 0.3093, 0.1692, 0.486], ["Se", "1a", 0.6575, 0.1313, 0.1251], ["Se", "1a", 0.7137, 0.8003, 0.5051]], "relaxed_in": "r²SCAN+rVV10", "starting_structure": "a calculated one from the Open Quantum Materials Database"}, "ground_state": {"method": "r²SCAN+rVV10", "program": "dft", "energy_above_hull_meV_per_atom": 25, "magnetic_order": "none"}, "notes_on_the_results": {"notes": ["This run failed a check, so its figures are only in these notes, as calculated, and aren't given as values. In r²SCAN+rVV10 the gap is only 0.17 eV, under our limit of 0.3 eV, below which a response of third order may be far off. In r²SCAN+rVV10 the least direct gap is only 0.17 eV, under our limit of 0.7 eV, below which a response of third order depends strongly on the gap, and may not be converged. In r²SCAN+rVV10 the least direct gap is only 0.17 eV, under our limit of 0.3 eV, below which the response to a field may not be converged.", "The electrons' response keeps r²SCAN's own gap, which is about 0.2 eV on its k-mesh, though a mesh can miss the band edges. The cell is clamped, as above its acoustic resonances, so the part that a piezoelectric strain adds is left out.", "r in pm/V, with its electrons' and its ions' parts in brackets, and x along a and y in the plane of a and b: r₂₂ = +78.2 (+77.1, +1.12), r₆₁ = +23.5 (+23.1, +0.39), r₁₁ = +22.9 (+21.7, +1.16), r₁₂ = +22.7 (+22.6, +0.11), r₃₂ = +21.1 (+21.4, −0.30), r₁₃ = +17.2 (+14.9, +2.33), and the other independent entries are smaller.", "The largest coefficient for any polarisation of the light and direction of the field is 78.8 pm/V, for light polarised at θ = 84° from z and φ = −90° from x, and a field at θ = 85° from z and φ = −88° from x. The clamped permittivity along that field is 13.6.", "Of that coefficient, taken as positive, the electrons give +77.5 pm/V and the ions +1.31. The ions' largest parts come from the vibrations at 63 cm⁻¹ (+3.90 pm/V, with its kinetic energy 65% on Ag, 11% on Se and 11% on Ba) and 56 cm⁻¹ (−2.05 pm/V, with 83% on Ag).", "The electrons' refractive index n at low frequency is 2.659 for light polarised at θ = 82° from z and φ = −148° from x; 2.812 at θ = 53° from z and φ = 116° from x; 2.952 at θ = 38° from z and φ = −47° from x (x lies along a, and z is normal to a and b). A field E changes the refractive index n by −n³rE/2.", "The product n³r reaches 1766 pm/V, for light polarised at θ = 80° from z and φ = −81° from x, and a field at θ = 83° from z and φ = −83° from x. There n is 2.838 and r is 77.3 pm/V, of which the electrons give +75.0 pm/V and the ions +2.26. The ions' largest parts come from the vibrations at 63 cm⁻¹ (+3.98 pm/V, with its kinetic energy 65% on Ag, 11% on Se and 11% on Ba) and 56 cm⁻¹ (−1.78 pm/V, with 83% on Ag).", "The ratio of n³r to the clamped permittivity along the field reaches 133 pm/V, for light polarised at θ = 78° from z and φ = −84° from x, and a field at θ = 76° from z and φ = −94° from x. There n is 2.830, the clamped permittivity is 13.0, and r is 76.0 pm/V, of which the electrons give +75.0 pm/V and the ions +1.08. The ions' largest parts come from the vibrations at 63 cm⁻¹ (+2.71 pm/V, with its kinetic energy 65% on Ag, 11% on Se and 11% on Ba) and 56 cm⁻¹ (−1.39 pm/V, with 83% on Ag)."]}, "run_times": {"this_property": ["r²SCAN DFPT Raman tensors and χ⁽²⁾ with their ground state (8 atoms, 4×4×4 k-mesh, 7×7×7 k-mesh for the density and further k-points of its own for the field's response): 50 min on 16 vCPUs (Intel Xeon).", "r²SCAN+rVV10 finite-difference Γ-point phonons with their ground state (8 atoms, 180 k-points): 5.8 min on 16 vCPUs (Intel Xeon).", "r²SCAN DFPT permittivity and Born charges with their ground state (8 atoms, 180 k-points, further k-points of its own for the field's response): 4.5 min on 16 vCPUs (Intel Xeon).", "Together these used 16 vCPU-hours."]}}